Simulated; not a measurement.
{"formula": "Sc5Ge3S", "space_group": "P6_3/mcm", "property": "electric field gradients and quadrupole couplings", "method": {"name": "r²SCAN", "program": "dft", "known_error": "In our tests on 74 crystals, 83 quadrupole couplings of various elements lay typically 10% from the measured ones, and within 25% four times in five, though small ones can be far off."}, "notes": ["The gradients are for atoms at rest. Vzz is the tensor's principal value of largest size. A coupling is the size of eQVzz/h, for the isotope's tabulated quadrupole moment Q (Stone, IAEA, INDC(NDS)-0833, 2021). A site's number counts its element's sites in the structure's order."], "caution": "Some of these results are doubtful; see the notes after them.", "structure": {"cell": {"a": 8.064, "c": 6.116}, "sites": [["Sc", "4d", "1/3", "2/3", 0], ["Sc", "6g", 0.2513, 0, 0.25], ["Ge", "6g", 0.6005, 0, 0.25], ["S", "2b", 0, 0, 0]], "relaxed_in": "r²SCAN", "starting_structure": "a guess, made by putting other elements into another crystal's structure, and relaxing or resizing it with learned potentials"}, "values": {"sites": {"Sc1": {"Vzz_1e21_V_per_m2": -0.63, "asymmetry": 0.0, "Vzz_axis": "along c (towards a neighbouring Sc)", "isotope": "45Sc", "quadrupole_coupling_size_MHz": 3.37, "highest_NQR_line_MHz": 0.722}, "Sc2": {"Vzz_1e21_V_per_m2": 2.75, "asymmetry": 0.39, "Vzz_axis": "along c", "isotope": "45Sc", "quadrupole_coupling_size_MHz": 14.6, "highest_NQR_line_MHz": 3.09}, "Ge": {"Vzz_1e21_V_per_m2": 8.32, "asymmetry": 0.04, "isotope": "73Ge", "quadrupole_coupling_size_MHz": 39.4, "highest_NQR_line_MHz": 6.57}, "S": {"Vzz_1e21_V_per_m2": -1.86, "asymmetry": 0.0, "isotope": "33S", "quadrupole_coupling_size_MHz": 3.12, "highest_NQR_line_MHz": 1.56}}}, "ground_state": {"method": "r²SCAN", "program": "dft", "energy_above_hull_meV_per_atom": 0, "magnetic_order": "none"}, "notes_on_the_results": {"notes": ["At Ge and S, a coarser mesh of k-points may change the gradient by up to a quarter, or by 0.04 × 10²¹ V/m² where it is small."]}, "run_times": {"this_property": ["r²SCAN single point with electric field gradients (18 atoms, 704 k-points): 15 s on 16 vCPUs (AMD EPYC).", "r²SCAN single point with electric field gradients (18 atoms, 288 k-points): 36 s on 4 vCPUs (AMD EPYC).", "Together these used 6.4 vCPU-minutes."]}}